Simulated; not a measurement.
{"formula": "Mg5NbIr6", "space_group": "Immm", "property": "relaxed structure and formation energy", "method": {"name": "r²SCAN", "program": "our DFT code", "known_error": "On alloys and other crystals with few anions or none in our tests, it missed measured formation enthalpies by 0.05 eV per atom and volumes by 1.5% on average. Its competing phases and elements may have used any of our builds. Put on one zero, their energies agreed within 0.13 meV per atom in nine of ten, but about one magnetic run in fifty ended in another state."}, "notes": ["A learned potential took the relaxation's first steps, and DFT finished it. No distortion of lower symmetry was looked for, except any that an order of spins or orbitals brings, so the crystal may be unstable against one.", "The values with spin–orbit coupling rest on a further run, with no atom moved. All the others leave it out. In our tests on six compounds, our DFT code and VASP differed by 0.01 eV per atom on average in the coupling's effect on the formation energy.", "The hull is built from a list of measured and predicted phases of these elements, in the same method. Most of those were relaxed by a learned potential and then loosely by DFT, which in a few left the potential's cell as it was.", "In our tests the cohesive energies of 22 transition metals missed by 0.4 eV per atom on average, and a compound carries its elements' errors in proportion.", "The states at the Fermi level are averaged over about 0.1 eV.", "A label such as Mg1 counts that element's sites, in the structure's order.", "The formation energy is relative to hcp Mg, bcc Nb and fcc Ir.", "Our list of phases has no other structure of this formula, so none was compared."], "structure": {"cell": {"a": 4.385, "b": 6.235, "c": 13.116}, "sites": [["Mg", "2a", 0, 0, 0], ["Mg", "4i", 0, 0, 0.3305], ["Mg", "4j", 0.5, 0, 0.1672], ["Nb", "2d", 0.5, 0, 0.5], ["Ir", "4h", 0, 0.2472, 0.5], ["Ir", "8l", 0, 0.2521, 0.1644]], "relaxed_in": "r²SCAN", "before_relaxation": {"source": "a calculated one from the Alexandria database", "space_group": "Immm", "cell": {"a": 4.425, "b": 6.294, "c": 13.235}, "sites": [["Mg", "2a", 0, 0, 0], ["Mg", "4i", 0, 0, 0.3303], ["Mg", "4j", 0.5, 0, 0.1677], ["Nb", "2d", 0.5, 0, 0.5], ["Ir", "4h", 0, 0.2472, 0.5], ["Ir", "8l", 0, 0.2518, 0.1639]]}}, "values": {"formation_energy_eV_per_atom": -0.491, "energy_above_hull_meV_per_atom": 20, "cohesive_energy_eV_per_atom": 5.3, "band_gap_eV": 0.0, "states_at_fermi_level_per_eV_per_atom": 0.34, "unenhanced_sommerfeld_coefficient_mJ_per_K2_per_mol_of_atoms": 0.8, "density_g_per_cm3": 12.66, "volume_Å3_per_atom": 14.94, "magnetic_order": "none", "formation_energy_with_spin_orbit_eV_per_atom": -0.469, "band_gap_with_spin_orbit_eV": 0.0, "states_at_fermi_level_with_spin_orbit_per_eV_per_atom": 0.36, "dimensions_of_bonding": 3, "is_polar": false, "nearest_neighbours_Å": {"Nb–Ir": 2.65, "Mg–Ir": 2.67}, "neighbours": {"Mg1": "8 Ir (4 at 2.67 and 4 at 2.70 Å), 4 Mg at 3.10 Å and 2 Nb at 3.12 Å", "Mg2": "8 Ir (4 at 2.68, 2 at 2.69 and 2 at 2.71 Å), 4 Mg (2 at 3.06 and 2 at 3.12 Å) and 2 Nb at 3.12 Å", "Mg3": "8 Ir at 2.70 Å and 6 Mg (2 at 3.06, 2 at 3.10 and 2 at 3.12 Å)", "Nb": "8 Ir (4 at 2.65 and 4 at 2.68 Å) and 6 Mg at 3.12 Å", "Ir1": "2 Nb at 2.68 Å, 6 Mg (4 at 2.70 and 2 at 2.71 Å) and 6 Ir (4 at 3.07, 1 at 3.08 and 1 at 3.15 Å)", "Ir2": "1 Nb at 2.65 Å, 7 Mg at 2.67 to 2.70 Å and 6 Ir (2 at 3.07, 1 at 3.09 and 3 at 3.14 Å)"}, "lowest_mixture_of_other_formulas": [{"formula": "Mg3NbIr4", "space_group": "P4/mmm", "share_of_atoms": 0.667, "formation_energy_eV_per_atom": -0.566, "structure_is_from": "Alexandria"}, {"formula": "MgIr", "space_group": "Cmce", "share_of_atoms": 0.333, "formation_energy_eV_per_atom": -0.401, "structure_is_from": "the Materials Project"}], "energy_above_that_mixture_meV_per_atom": 20}, "notes_on_the_results": {"notes": ["The relaxed crystal is itself among the listed phases, one from Alexandria.", "No lower state came from starting with parallel spins."]}, "run_times": {"relaxation_and_ground_state": ["The learned potential PET-MAD, first guess at the structure, which DFT may not use (12 atoms): 11 s on 4 vCPUs (AMD EPYC).", "Our DFT code, r²SCAN single point, 5 runs (12 atoms): from 18 s (200 k-points, light settings) to 62 s (480 k-points) on 4 vCPUs (Intel Xeon), summing to 3.0 min.", "Our DFT code, r²SCAN relaxation, 2 runs (12 atoms): 20 s (192 k-points, 5 steps) and 22 s (480 k-points, 4 steps) on 16 vCPUs (Intel Xeon).", "Our DFT code, r²SCAN single point with band energies (12 atoms, 243 k-points, bands at 220 k-points): 15 s on 16 vCPUs (Intel Xeon).", "Our DFT code, r²SCAN single point with density of states (12 atoms, 135 k-points, 1,080-point k-mesh for the density of states): 22 s on 16 vCPUs (Intel Xeon).", "Our DFT code, r²SCAN+SOC single point with density of states (12 atoms, 135 k-points, 1,080-point k-mesh for the density of states): 50 s on 16 vCPUs (Intel Xeon).", "Together these used 47 vCPU-minutes."]}}